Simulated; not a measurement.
{"formula": "HfGeVO6", "space_group": "P4_2nm", "property": "altermagnetism and spin splitting", "method": {"name": "r²SCAN+U (U = 1 eV on V)", "program": "dft", "known_error": "Its classing of a given order agreed with a second analysis for all 137 antiferromagnets in our tests, and r²SCAN overstated the largest splitting by 40% in the one metal that we set against photoemission (Yang et al., arXiv:2405.12575)."}, "notes": ["The remaining notes are on the crystal's structure and ground state.", "r²SCAN+U can choose the wrong magnetic order, or give one to a crystal that really has none.", "A U can give moments to a compound with one d electron that really has none, as it does the metal SrVO₃, and VO₂, whose ions really pair."], "structure": {"cell": {"a": 4.573, "c": 9.066}, "sites": [["Hf", "2a", 0, 0, 0], ["Ge", "2a", 0, 0, 0.3372], ["V", "2a", 0, 0, 0.6683], ["O", "4c", 0.1827, 0.1827, 0.501], ["O", "4c", 0.2044, 0.2044, 0.1824], ["O", "4c", 0.2083, 0.2083, 0.8316]], "relaxed_in": "r²SCAN+U (U = 1 eV on V)", "starting_structure": "a calculated one from the Alexandria database"}, "values": {"is_altermagnet": true, "largest_spin_moment_within_a_sphere_μB": 0.81, "wave_type": "d", "mean_splitting_in_the_top_1_eV_of_filled_states_eV": 0.013, "mean_splitting_in_the_bottom_1_eV_of_empty_states_eV": 0.028, "largest_splitting_in_those_filled_states_eV": 0.094, "is_clearly_below_other_sorts_of_order": true, "best_other_order_less_best_altermagnet_meV_per_magnetic_atom": 0.5}, "ground_state": {"method": "r²SCAN+U", "program": "dft", "energy_above_hull_meV_per_atom": 75, "magnetic_order": "antiferromagnetic"}, "notes_on_the_results": {"notes": ["In the calculated order, spins are parallel out to 4.57 Å, and opposed in all of the V–V pairs at 5.57 Å and in none at 6.47 Å. The real crystal's pattern can be another.", "It is an altermagnet, of d-wave type. No translation or inversion takes one spin's atoms to the other's, but a fourfold screw rotation does. So the two spins' bands are split, with a sign that changes across two surfaces through Γ. Of the orders that were searched, the best that isn't an altermagnet lies 0.5 meV per V higher. That compares the best order of each sort on the structure and k-points of the search's rougher runs, and so leaves out what each gains by relaxing. An order that alternates from cell to cell is no altermagnet. For each of the 5 distinct ways to double the cell, the one that is most like this order was also run, with no atom moved from this order's own relaxed structure. The lowest of those, which alternates across the (101) planes, lies 1.6 meV per V higher. The energy that is given for the best other order counts the lowest of the doubled cells too.", "The splittings leave out spin–orbit coupling, and are between each band and the same band of the other spin at its k-point. A mean splitting is over a mesh of 1,009 k-points that is skewed to keep off the planes where symmetry allows no splitting. The largest splitting found in the top 1 eV of the filled states is 0.094 eV, between −0.12 and −0.02 eV from the valence top, at a point near k = (0.19, 0.19, 0.44). Bands are paired in order of energy, which understates a splitting where they cross. Here k is in the reciprocal axes of the conventional cell."]}, "run_times": {"this_property": ["r²SCAN+U single point with band energies (18 atoms, 192 k-points, bands at 504 k-points, spin-polarised): 1.9 min on 16 vCPUs (AMD EPYC).", "r²SCAN+U single point (18 atoms, 128 k-points, spin-polarised): 46 s on 4 vCPUs (AMD EPYC).", "r²SCAN+U single point, 5 runs (36 atoms, 64 k-points, spin-polarised): 25 to 51 s each on 16 vCPUs (AMD EPYC), summing to 3.5 min.", "Together these used 89 vCPU-minutes."]}}